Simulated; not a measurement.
{"series": "Knocking H, kicked with any ligands of its own, off Si₀.₅Ge₀.₅, along the normal", "what_changes": "the face and its ending, and with them the slab", "about": "These values are gathered from the members' own records, and the series may have further members that aren't given here. A pair of members is compared in the methods that have both. The methods disagree on it if two put it in opposite orders, each by more than any stated margin, and it's otherwise too close to tell if one is within that margin. Signs are counted likewise. A percentage is null where the mean size is within the margin. Agreement between methods doesn't show that they're right.", "quantities": [{"quantity": "the least kick that takes it off, in eV", "methods_and_checks": ["Molecular dynamics in r²SCAN in VASP, on few k-points, with each threshold found to within 3%. Where surfaces are compared, each has one site, chosen for its few bonds to the host, and beside a foreign atom if any is. It needn't be the easiest site. A group's atoms all get the same velocity, and the threshold for a recoil of just one of them could be quite different. A sample was searched again in other functionals. Three thresholds in r²SCAN were checked against electron-beam damage. A threshold's largest part is the energy to free an atom, which was checked by 24 elements' cohesive energies, without zero-point or spin–orbit terms. In r²SCAN those are a mean of 0.36 eV (6%) off, and the differences between elements 0.51 eV (25%), of which 94% have the right sign. The three thresholds meet the marks that were set beforehand, and those differences miss theirs, of 20%. Neither check has a surface of this sort, so it's unchecked."], "members": [{"member": "Si₀.₅Ge₀.₅(100), with OH on each dimer's Si and H on its Ge, on alternate sides of the row: H from atom 79, with 1 bond to O", "r²SCAN": 5.1}, {"member": "Si₀.₅Ge₀.₅(100)-(2×1), with one H on each dimer atom: H from atom 75, with 1 bond to Ge", "r²SCAN": 3.24}]}, {"quantity": "the frozen removal energy, in eV", "methods_and_checks": ["In VASP, on few k-points. The energy to take the kicked atoms far away with every atom frozen, theirs and the slab's, as single points on the r²SCAN structure. The slab and the free atoms are each neutral, and each the lowest that a few starting spins led to. The other methods start from r²SCAN's electronic states, and only rVV10 has long-range dispersion. Nothing relaxes, so it's more than a desorption energy. It can't be measured."], "members": [{"member": "Si₀.₅Ge₀.₅(100), with OH on each dimer's Si and H on its Ge, on alternate sides of the row: H from atom 79, with 1 bond to O", "r²SCAN": 4.43, "r²SCAN+rVV10": 4.46, "PBEsol": 4.32, "RPBE": 4.01, "HSE06": 4.68}, {"member": "Si₀.₅Ge₀.₅(100)-(2×1), with one H on each dimer atom: H from atom 75, with 1 bond to Ge", "r²SCAN": 3.17, "r²SCAN+rVV10": 3.18, "PBEsol": 3.16, "RPBE": 2.96, "HSE06": 3.15}], "agreement": {"margin": 0.1, "all methods": {"on_each_member's_sign": {"agree": 2, "disagree": 0}, "on_each_pair's_order": {"agree": 1, "disagree": 0}}, "r²SCAN+rVV10 against r²SCAN": {"on_each_member's_sign": {"agree": 2, "disagree": 0}, "on_each_pair's_order": {"agree": 1, "disagree": 0}, "mean_difference": 0.02, "mean_absolute_difference_as_percent_of_the_mean_size": 0.5, "mean_absolute_difference_in_changes_between_members_as_percent_of_their_mean_size": 1.6}, "PBEsol against r²SCAN": {"on_each_member's_sign": {"agree": 2, "disagree": 0}, "on_each_pair's_order": {"agree": 1, "disagree": 0}, "mean_difference": -0.06, "mean_absolute_difference_as_percent_of_the_mean_size": 1.6, "mean_absolute_difference_in_changes_between_members_as_percent_of_their_mean_size": 7.9}, "RPBE against r²SCAN": {"on_each_member's_sign": {"agree": 2, "disagree": 0}, "on_each_pair's_order": {"agree": 1, "disagree": 0}, "mean_difference": -0.315, "mean_absolute_difference_as_percent_of_the_mean_size": 8.3, "mean_absolute_difference_in_changes_between_members_as_percent_of_their_mean_size": 16.7}, "HSE06 against r²SCAN": {"on_each_member's_sign": {"agree": 2, "disagree": 0}, "on_each_pair's_order": {"agree": 1, "disagree": 0}, "mean_difference": 0.115, "mean_absolute_difference_as_percent_of_the_mean_size": 3.6, "mean_absolute_difference_in_changes_between_members_as_percent_of_their_mean_size": 21.4}}}]}